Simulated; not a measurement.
{"formula": "Y4SiTe3", "space_group": "P2/c", "property": "band gap", "method": {"name": "HSE06, without phonons or spin–orbit coupling, but for the values that name the coupling", "program": "dft", "known_error": "In our tests HSE06 closed several narrow gaps, of up to 0.3 eV, and an optical one of 0.75 eV. A zero can also be false where the real crystal has a lower symmetry."}, "notes": ["The calculation keeps the crystal's symmetry, so it could miss a gap that needs orbitals or charges to order, or atoms to pair."], "caution": "The crystal's structure or ground state is in some doubt; see the notes after the results.", "values": {"band_gap_eV": 0.0, "band_gap_with_spin_orbit_eV": 0.0}, "structure": {"cell": {"a": 7.512, "b": 8.618, "c": 7.384, "beta": 109.3}, "sites": [["Y", "4g", 0.2211, 0.1121, 0.0006], ["Y", "4g", 0.2322, 0.3498, 0.4795], ["Si", "2e", 0, 0.121, 0.25], ["Te", "2e", 0, 0.6202, 0.25], ["Te", "2f", 0.5, 0.3807, 0.25], ["Te", "2f", 0.5, 0.8765, 0.25]], "relaxed_in": "r²SCAN+rVV10", "starting_structure": "a guess, made by putting other elements into another crystal's structure, and relaxing or resizing it with learned potentials"}, "ground_state": {"method": "r²SCAN+rVV10", "program": "dft", "energy_above_hull_meV_per_atom": 1, "band_gap_eV": 0.0, "band_gap_with_spin_orbit_eV": 0.0, "magnetic_order": "none"}, "notes_on_the_results": {"notes": ["When HSE06 is made self-consistent with spin–orbit coupling, there is still no gap.", "The remaining notes are on the crystal's structure and ground state.", "Learned potentials relaxed some other structures of this formula and put them higher, and DFT didn't calculate them, so one may still be lower."]}, "run_times": {"this_property": ["HSE06 single point with band energies (16 atoms, 40 k-points, bands at 10 k-points): 51 s on 32 vCPUs (Intel Xeon).", "r²SCAN+SOC single point with band energies (16 atoms, 60 k-points, with a search for the band edges over many further k-points): 72 s on 16 vCPUs (AMD EPYC).", "HSE06+SOC single point with band energies (16 atoms, 40 k-points, bands at 5 k-points): 15 min on 16 vCPUs (Intel Xeon).", "r²SCAN single point (16 atoms, 3×3×3 k-mesh): 11 s on 4 vCPUs (AMD EPYC).", "r²SCAN single point (16 atoms, 192 k-points): 12 s on 16 vCPUs (AMD EPYC).", "r²SCAN single point with band energies (16 atoms, 120 k-points, bands at 174 k-points): 17 s on 16 vCPUs (AMD EPYC).", "Together these used 5.0 vCPU-hours."]}}